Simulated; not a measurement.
{"formula": "YCu4Zn", "space_group": "F-43m", "property": "Bader charges", "method": {"name": "r²SCAN, with Bader's analysis of the density", "program": "our DFT code", "known_error": "In our tests on over 100 crystals, our DFT code's and VASP's mean charges of an element differed by 0.01 e in the median, and by about 0.3 e at most, in perchlorates, where our DFT code's match a calculation with all the electrons."}, "notes": ["A Bader charge is not an oxidation state: in a salt it's usually smaller, and in an alloy it also counts how the atoms share the space.", "Our own script averages the atoms' charges, and gives any maximum of the density on a bond between two like atoms of a non-metal or metalloid to those atoms.", "Electrons between the atoms, as in an electride, count as an atom's unless the density has a maximum there."], "values": {"mean_charges_e": {"Y": 1.65, "Cu": -0.39, "Zn": -0.1}, "mean_basin_volumes_Å3": {"Y": 14.2, "Cu": 14.2, "Zn": 16.1}}, "structure": {"cell": {"a": 7.037}, "sites": [["Y", "4a", 0, 0, 0], ["Cu", "16e", 0.6237, 0.6237, 0.6237], ["Zn", "4c", 0.25, 0.25, 0.25]], "relaxed_in": "r²SCAN", "starting_structure": "a calculated one from the Alexandria database"}, "ground_state": {"method": "r²SCAN", "program": "our DFT code", "energy_above_hull_meV_per_atom": 14, "magnetic_order": "none"}, "run_times": {"this_property": ["Our DFT code, r²SCAN single point with Bader charges (6 atoms, 1,024 k-points): 14 s on 4 vCPUs (AMD EPYC)."]}}